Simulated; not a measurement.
{"formula": "MgSc2HfS6", "space_group": "R3", "property": "Seebeck coefficient against doping and temperature", "of": {"carriers": "electrons"}, "method": {"name": "Boltzmann equation at a constant relaxation time, on r²SCAN's bands with spin–orbit coupling", "program": "The DFT code and BoltzTraP2 26.3.1", "known_error": "In our only tests with gaps over 1 eV in r²SCAN, on three oxides and TiCoSb, whose gaps reach 2.2 eV, it fell short of all 14 measured coefficients, typically by a third."}, "notes": ["BoltzTraP2 interpolated the bands from 322 k-points that symmetry leaves distinct, and misses further points near the edges by about 1 meV.", "Each mass is that of one parabolic band with as many electrons and the same conductivity or Seebeck coefficient.", "The values without an axis are for grains of all orientations side by side.", "While one sign of carrier conducts, the coefficient depends on how the relaxation time changes with energy, and not on its length. The second set of values has scattering in proportion to the density of states, which in doped crystals missed measurements by more, nearly always falling short, and sometimes had the wrong sign.", "Doping only moves the Fermi level in the static crystal's bands, which is crude at 10²¹ per cm³. Phonon drag and polarons are left out, and whether the crystal can be so doped or so heated isn't calculated.", "The remaining notes are on the crystal's structure and ground state.", "The gap in r²SCAN is typically 20 to 30% too narrow, by our tests."], "caution": "Some of these results are doubtful; see the notes after them.", "structure": {"cell": {"a": 6.434, "c": 17.585}, "sites": [["Mg", "3a", 0, 0, 0], ["Sc", "3a", 0, 0, 0.195], ["Sc", "3a", 0, 0, 0.6977], ["Hf", "3a", 0, 0, 0.5061], ["S", "9b", 0.009, 0.3179, 0.1008], ["S", "9b", 0.0296, 0.6725, 0.2673]], "relaxed_in": "r²SCAN", "starting_structure": "a calculated one from the Alexandria database"}, "values": {"net_doping_per_cm3": [1e+18, 1e+19, 1e+20, 1e+21], "seebeck_coefficient_microvolt_per_K": {"300 K": [-678, -481, -288, -126], "600 K": [-776, -578, -381, -192], "900 K": [-815, -617, -419, -223]}, "seebeck_coefficient_with_scattering_by_density_of_states_microvolt_per_K": {"300 K": [-594, -396, -204, -62], "600 K": [-721, -523, -328, -159], "900 K": [-788, -589, -392, -207]}, "seebeck_coefficient_by_axis_microvolt_per_K": {"a": {"300 K": [-677, -480, -286, -122], "600 K": [-771, -573, -376, -186], "900 K": [-811, -613, -415, -219]}, "c": {"300 K": [-685, -487, -296, -149], "600 K": [-799, -601, -404, -215], "900 K": [-832, -633, -435, -237]}}, "conductivity_over_relaxation_time_1e18_per_ohm_m_s": {"300 K": [0.019, 0.19, 1.8, 14], "600 K": [0.013, 0.13, 1.3, 12], "900 K": [0.011, 0.11, 1.1, 10]}, "conductivity_over_relaxation_time_by_axis_1e18_per_ohm_m_s": {"a": {"300 K": [0.024, 0.24, 2.3, 18], "600 K": [0.016, 0.16, 1.6, 14], "900 K": [0.013, 0.13, 1.3, 12]}, "c": {"300 K": [0.0088, 0.087, 0.84, 6.7], "600 K": [0.0069, 0.069, 0.69, 6.5], "900 K": [0.0063, 0.063, 0.63, 6.2]}}, "fermi_level_above_the_conduction_band_bottom_eV": {"300 K": [-0.14, -0.08, -0.02, 0.06], "600 K": [-0.35, -0.23, -0.11, 0.02], "900 K": [-0.57, -0.4, -0.22, -0.02]}, "conductivity_mass_in_electron_masses": {"300 K": [1.5, 1.5, 1.5, 2.0], "600 K": [2.2, 2.2, 2.2, 2.4], "900 K": [2.6, 2.6, 2.6, 2.8]}, "seebeck_mass_in_electron_masses": {"300 K": [4.2, 4.2, 4.3, 4.8], "600 K": [4.5, 4.5, 4.5, 4.5], "900 K": [4.0, 4.0, 4.0, 3.9]}, "highest_power_factor_over_relaxation_time_1e10_W_per_m_K2_s": {"300 K": 23, "600 K": 42, "900 K": 50}, "doping_at_that_power_factor_per_cm3": {"300 K": 7e+20, "600 K": 1e+21, "900 K": 1e+21}, "seebeck_coefficient_at_that_power_factor_microvolt_per_K": {"300 K": -152, "600 K": -192, "900 K": -223}, "gap_of_these_bands_eV": 2.01}, "ground_state": {"method": "r²SCAN", "program": "dft", "energy_above_hull_meV_per_atom": 51, "magnetic_order": "none"}, "notes_on_the_results": {"notes": ["The bands have a gap of 2.01 eV, against a gap of 2.04 eV without spin–orbit coupling.", "Within 0.3 eV of their bottom, the conduction bands have minima at the zone-boundary point k = (0, 0.5, 1) (3 valleys), at a point near k = (0.68, −0.31, 0.15) (2 valleys, in one spin–orbit branch, 0.12 eV higher) and at a point near k = (0.32, 0.31, 0.76) (6 valleys, in one spin–orbit branch, 0.18 eV higher). Here k is in the reciprocal axes of the conventional cell. Valleys with a barrier of under 15 meV between them count as one. Where the coupling parts the spins, a valley that is named for a point may lie beside it.", "The highest power factor is sought among the dopings of 10¹⁷ to 10²¹ per cm³ that give the coefficient the carriers' own sign, and leave the Fermi level within 0.5 eV of the gap. At 600 and 900 K it is still rising at one of those limits."]}, "run_times": {"this_property": ["r²SCAN+SOC single point with band energies, 3 runs (10 atoms, 4×4×4 k-mesh): from 23 s (bands at 40 k-points) to 83 s (bands at 209 k-points) on 16 vCPUs (Intel Xeon), summing to 2.5 min.", "BoltzTraP2, band interpolation and Boltzmann transport (10 atoms, 22 bands, 322 irreducible k-points): 9 s on 4 vCPUs (Intel Xeon).", "BoltzTraP2, band interpolation and search for valleys (10 atoms, 22 bands, 322 irreducible k-points): 4 s on 4 vCPUs (Intel Xeon).", "Together these used 42 vCPU-minutes."]}}